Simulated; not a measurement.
{"title": "HF turning OH into H₂O, with NH₃ as the proton's relay, on amorphous InGaZnO₄ with 6.9 OH per nm², with its F going to In", "sort": "an anion's removal by an acid", "process": "chemical etching, by neutral molecules or atoms in a vacuum, with no ions, light or solvent", "equation": "*In + *OH + HF(g) + NH₃(g) → *In–F + H₂O(g) + NH₃(g)", "notation": "A star marks an atom that is bound to the rest of the solid, a dot a dangling bond, and (g) one molecule or atom in the gas.", "surface": "amorphous InGaZnO₄ with 6.9 OH per nm².", "molecules": ["HF, hydrogen fluoride", "NH₃, ammonia"], "series": [{"series": "A molecule parts over two of the surface's atoms (the etchant: HF; the surface: amorphous InGaZnO₄ with 6.9 OH per nm²; the atoms to which its halves are drawn: In and OH)", "what_changes": "the proton's relay", "here": "NH₃"}, {"series": "A molecule parts over two of the surface's atoms (the etchant: HF; the proton's relay: NH₃; the atoms to which its halves are drawn: a cation and OH)", "what_changes": "the surface and its site", "here": "amorphous InGaZnO₄ with 6.9 OH per nm²; In and OH"}], "method": {"slab": "The slab was cut from a glass that the learned potential PET-MAD-S 1.6 quenched from the melt, and that r²SCAN+rVV10 relaxed to zero stress. Its lower part is held, and carries three split water molecules. That potential placed the water, and annealed the slab, and r²SCAN+rVV10 then chose among several forms. For this record DFT relaxed all but the 49 held atoms of the slab's 105 (Ga₁₂In₁₂Zn₁₂H₁₄O₅₅), in a periodic cell of 10.83 by 10.76 Å at 88° (1.16 nm²) that is 27.5 Å high.", "dft": "Plane-wave PAW DFT, with a cutoff of 570 eV (around which the plane waves fade out), the Γ point alone, Gaussian smearing of 0.01 eV and a dipole correction. Each gas is one molecule in a box, at the same cutoff. Structures were converged on r²SCAN+rVV10's own forces, to 0.03 eV/Å unless a doubt says otherwise, by our optimiser, in which a learned potential only chooses the next point. Each energy is then a single point with a search for lower electronic states, magnetic ones included. The values in HSE06-D3(BJ), rev-vdW-DF2, RPBE and ωB97M-V are such single points on r²SCAN+rVV10's structures, and not those methods' own minima or saddles. RPBE has no dispersion term, so can put a state that dispersion binds, as it does a large adsorbed molecule, far too high.", "search": "Paths were searched with the potential PET-MAD (PET-MAD-S 1.6, learned from r²SCAN without spin), with D3(BJ) added. From 3 choices of reacting atoms it relaxed 179 poses with the bonds half made, tried to climb from 26 of them to saddles, and drove the bonds from 16 other starts, and found 15 paths, repeats included. 4 of the lowest paths were then tried in DFT. The record gives one that runs downhill from the gas if there is one, and otherwise the lowest, preferring those without side reactions. Each saddle has a negative curvature in DFT, and was followed down on both sides. A lower path, or another reaction altogether, may exist. Any barrier between the gas and the path's start wasn't searched for in DFT. Beside those counts, a second search from 40 new starts, with another learned potential, offered DFT two further paths. The lowest product was also sought by a second search, from new starts.", "zero_point_terms": "They are harmonic, from the vibrations of 20 atoms at and around the reacting bonds, with all the others held.", "warnings": "The optimiser's points go through the program's interface for dynamics, which can warn of a trajectory's energy whenever the search jumps to an unrelated structure. A real change of electronic state at a given structure shows against its single point, and is then listed as a doubt."}, "known_errors": ["This sort of step hasn't been checked against measurements. Where 17 saddles from the same search were set against experiments, mostly for small molecules on silicon and metals, r²SCAN+rVV10's energy from the gas was off by 0.38 eV on average (70% of their mean size), and too low in 16.", "In a random 44 steps with a whole barrier, a harder search from another seed moved that by a mean 0.04 eV (3%), and lowered no highest saddle by over 0.05 eV, but in two it found only a barrier 0.3 or 0.5 eV (5 or 48%) higher. Of eight with a partial or stray path, it lowered one by 1.05 eV (75% of those barriers' mean). Of 11 with no barrier, it gave a saddle in one. ", "Energies are electronic ones, extrapolated to no smearing, with no zero-point, thermal or entropy terms and no spin–orbit coupling. They hold for this slab and coverage, and the slab's size wasn't varied for this case."], "doubts": ["This is one patch of 1.2 nm² of one glass, whose sites differ from each other and from other patches'.", "Some of these results are doubtful; see the notes after them."], "reacting_bonds": {"mechanism_searched": "The molecule's F goes to In. Its H goes to OH, which leaves as H₂O. The proton goes by way of NH₃, which takes it and gives up one of its own.", "site_and_mechanism": "over two bonded atoms", "bonds_to_form": ["In63–F106", "N108–H107", "O100–H109"], "bonds_to_break": ["F106–H107", "N108–H109"], "bonds_free_to_break_or_stay": ["O100–In63", "O100–Zn75"]}, "outcome": "One saddle was found on the path. The step's largest rise is from the path's end to the products apart.", "values": [{"quantity": "barrier, for a later part of the step", "definition": "The energy of the saddle less that of the path's start.", "eV": {"r²SCAN+rVV10": 0.04, "HSE06-D3(BJ)": 0.04, "rev-vdW-DF2": 0.05, "RPBE": 0.05, "ωB97M-V": 0.07}, "agreement": "The slab's 4 methods with dispersion span 0.03 eV.", "zero_point_term_to_add_eV": {"r²SCAN+rVV10": -0.09}}, {"quantity": "saddle's energy from the gas, for a later part of the step", "definition": "The energy of the saddle less that of the reactants apart. It's negative where the saddle lies below the gas's level.", "eV": {"r²SCAN+rVV10": -1.75, "HSE06-D3(BJ)": -1.56, "rev-vdW-DF2": -1.56, "RPBE": -0.88, "ωB97M-V": -1.47}, "agreement": "The slab's 4 methods with dispersion agree on the sign, and span 0.28 eV, or 16% of r²SCAN+rVV10's value. RPBE, without dispersion, has the same sign as r²SCAN+rVV10.", "zero_point_term_to_add_eV": {"r²SCAN+rVV10": 0.14}}, {"quantity": "reverse barrier, for a part of the step", "definition": "The energy of the saddle less that of the path's end.", "eV": {"r²SCAN+rVV10": 0.11, "HSE06-D3(BJ)": 0.18, "rev-vdW-DF2": 0.02, "RPBE": -0.04, "ωB97M-V": 0.22}, "agreement": "The slab's 4 methods with dispersion span 0.20 eV, or 182% of r²SCAN+rVV10's value. RPBE, without dispersion, has the opposite sign to r²SCAN+rVV10.", "zero_point_term_to_add_eV": {"r²SCAN+rVV10": -0.09}}, {"quantity": "largest rise", "definition": "Each method's own largest rise from one state to a later one, between the reactants and the products, among the states that it calculated. In r²SCAN+rVV10 it's from the path's end to the products apart. In r²SCAN+rVV10 its surface after the step lies 0.22 eV above the lowest product found, so a better way to the gas may need up to that much less.", "eV": {"r²SCAN+rVV10": 1.63, "HSE06-D3(BJ)": 1.48, "rev-vdW-DF2": 1.43, "RPBE": 0.69, "ωB97M-V": 1.47}, "agreement": "The slab's 4 methods with dispersion span 0.20 eV, or 12% of r²SCAN+rVV10's value.", "zero_point_term_to_add_eV": {"r²SCAN+rVV10": -0.24}}, {"quantity": "adsorption energy", "definition": "The energy of the adsorbed complex less that of the reactants apart. It's negative where the gas binds, before it reacts. Only places near the reacting sites were searched.", "eV": {"r²SCAN+rVV10": -1.59, "HSE06-D3(BJ)": -1.48, "rev-vdW-DF2": -1.54, "RPBE": -0.9, "ωB97M-V": -1.36}, "agreement": "The slab's 4 methods with dispersion agree on the sign, and span 0.23 eV, or 14% of r²SCAN+rVV10's value. RPBE, without dispersion, has the same sign as r²SCAN+rVV10.", "zero_point_term_to_add_eV": {"r²SCAN+rVV10": 0.16}}, {"quantity": "reaction energy", "definition": "The energy of the products apart less that of the reactants apart. It's negative where the step releases energy. The surface after was relaxed from this path's end, and may not be in its lowest form.", "eV": {"r²SCAN+rVV10": -0.23, "HSE06-D3(BJ)": -0.26, "rev-vdW-DF2": -0.18, "RPBE": -0.24, "ωB97M-V": -0.21}, "agreement": "The slab's 4 methods with dispersion agree on the sign, and span 0.08 eV, or 35% of r²SCAN+rVV10's value. RPBE, without dispersion, has the same sign as r²SCAN+rVV10.", "zero_point_term_to_add_eV": {"r²SCAN+rVV10": 0.0}}, {"quantity": "reaction energy to the lowest product found", "definition": "The same equation's energy, to the lowest product of a separate search over sites and conformers, which a learned potential proposed and DFT relaxed. No path to that product was calculated. This case's series take this value. Its route or site: over two bonded atoms. In it In63 is bonded to F106, O68, O82, O76 and O72; Zn75 is bonded to O68, O61, O80 and O49; F106 is bonded to In63.", "eV": {"r²SCAN+rVV10": -0.45, "HSE06-D3(BJ)": -0.46, "rev-vdW-DF2": -0.48, "RPBE": -0.7, "ωB97M-V": -0.45}, "agreement": "The slab's 4 methods with dispersion agree on the sign, and span 0.03 eV, or 7% of r²SCAN+rVV10's value. RPBE, without dispersion, has the same sign as r²SCAN+rVV10."}, {"quantity": "reaction energy before anything leaves", "definition": "The energy of the path's end less that of the reactants apart.", "eV": {"r²SCAN+rVV10": -1.86, "HSE06-D3(BJ)": -1.74, "rev-vdW-DF2": -1.58, "RPBE": -0.84, "ωB97M-V": -1.69}, "agreement": "The slab's 4 methods with dispersion agree on the sign, and span 0.28 eV, or 15% of r²SCAN+rVV10's value. RPBE, without dispersion, has the same sign as r²SCAN+rVV10.", "zero_point_term_to_add_eV": {"r²SCAN+rVV10": 0.23}}, {"quantity": "desorption energy of what leaves", "definition": "The energy of the products apart less that of the path's end. It includes the surface's relaxation afterwards, and no barrier to it was searched for. In r²SCAN+rVV10 its surface after the step lies 0.22 eV above the lowest product found, so a better way to the gas may need up to that much less.", "eV": {"r²SCAN+rVV10": 1.63, "HSE06-D3(BJ)": 1.48, "rev-vdW-DF2": 1.4, "RPBE": 0.6, "ωB97M-V": 1.47}, "agreement": "The slab's 4 methods with dispersion agree on the sign, and span 0.23 eV, or 14% of r²SCAN+rVV10's value. RPBE, without dispersion, has the same sign as r²SCAN+rVV10.", "zero_point_term_to_add_eV": {"r²SCAN+rVV10": -0.24}}], "notes": ["No rate is given, since the barrier or the vibrations that were calculated don't support one."], "states": {"about": "All of these are r²SCAN+rVV10's, unless a key names another method. An atom's number is its place in the cell, and a bonded neighbour is any atom within about 1.3 times the sum of the covalent radii, which at a saddle can be a mere contact. Energies count from the surface before the step, with any arriving gas far away. An imaginary wavenumber is from DFT's curvature along a direction that the optimiser's model gave, so its size is a lower limit. Stiff vibrations are the harmonic ones above 1300 cm⁻¹, of the atoms around the reacting bonds alone. A slab's gap and edges are those of the whole thin slab at its k-points, surface states and underside included, so they aren't the material's own. Where a molecule has no bound empty level, its LUMO is a state of its box. The dipole is the whole cell's, and is positive where its positive end is on top.", "in_order": [{"state": "the surface before the step", "is": "a minimum", "lengths_Å": {"O100–In63": 2.1, "O100–Zn75": 2.16}, "stiff_vibrations_per_cm": [3727, 3794, 3803, 3837], "bonded_neighbours_Å": {"In63": "O68 2.05, O100 2.10, O82 2.11, O76 2.21, O72 2.23", "Zn75": "O68 1.94, O61 1.98, O80 2.06, O100 2.16, O49 2.19", "O100": "H101 0.97, In63 2.10, Zn75 2.16"}, "bader_charges_e": {"In63": 1.98, "Zn75": 1.35, "O100": -1.25}, "gap_eV": {"r²SCAN+rVV10": 1.91, "HSE06-D3(BJ)": 3.06}, "band_edges_from_the_vacuum_eV": {"r²SCAN+rVV10": {"highest_filled": -5.87, "lowest_empty": -3.96}, "HSE06-D3(BJ)": {"highest_filled": -6.7, "lowest_empty": -3.64}}, "dipole_e_Å": -0.32}, {"state": "the first arriving gas", "is": "a molecule of HF", "lengths_Å": {"F106–H107": 0.92}, "stiff_vibrations_per_cm": [4095], "bonded_neighbours_Å": {"F106": "H107 0.92", "H107": "F106 0.92"}, "bader_charges_e": {"F106": -0.72, "H107": 0.72}, "homo_lumo_gap_eV": {"r²SCAN+rVV10": 9.73, "HSE06-D3(BJ)": 10.74}}, {"state": "the second arriving gas", "is": "a molecule of NH₃", "lengths_Å": {"N108–H109": 1.01}, "stiff_vibrations_per_cm": [1670, 1671, 3475, 3592, 3594], "bonded_neighbours_Å": {"N108": "H111 1.01, H109 1.01, H110 1.01", "H109": "N108 1.01"}, "bader_charges_e": {"N108": -1.05, "H109": 0.35}, "homo_lumo_gap_eV": {"r²SCAN+rVV10": 6.23, "HSE06-D3(BJ)": 6.76}}, {"state": "the adsorbed complex", "is": "a minimum off the path, the lowest that was found with the gas whole, which may lie at another site", "energy_eV": -1.59, "lengths_Å": {"N108–H107": 1.28, "F106–H107": 1.14, "N108–H109": 1.02, "F106–H95": 1.77, "F106–H98": 1.88}, "bonded_neighbours_Å": {"H95": "O94 0.98", "H98": "O97 0.97", "F106": "H107 1.14", "H107": "F106 1.14, N108 1.28", "N108": "H110 1.01, H109 1.02, H111 1.03, H107 1.28", "H109": "N108 1.02"}, "bader_charges_e": {"H95": 0.63, "H98": 0.61, "F106": -0.79, "H107": 0.64, "N108": -1.12, "H109": 0.42, "sum over the atoms from the gas": 0.0}, "gap_eV": {"r²SCAN+rVV10": 1.89, "HSE06-D3(BJ)": 3.03}, "dipole_e_Å": -0.48}, {"state": "the path's start", "is": "a minimum", "energy_eV": -1.78, "lengths_Å": {"In63–F106": 2.15, "N108–H107": 1.04, "O100–H109": 1.56, "F106–H107": 1.68, "N108–H109": 1.09, "O100–In63": 2.25, "O100–Zn75": 2.1}, "bonded_neighbours_Å": {"In63": "O68 2.05, O82 2.09, O76 2.21, O100 2.25, O72 2.59, F106 2.15", "Zn75": "O68 1.96, O61 2.03, O80 2.04, O100 2.10, O49 2.11", "O100": "H101 0.97, Zn75 2.10, In63 2.25", "F106": "In63 2.15", "H107": "N108 1.04", "N108": "H111 1.01, H110 1.04, H107 1.04, H109 1.09", "H109": "N108 1.09"}, "bader_charges_e": {"In63": 2.01, "Zn75": 1.35, "O100": -1.28, "F106": -0.8, "H107": 0.52, "N108": -1.18, "H109": 0.54, "sum over the atoms from the gas": 0.01}, "gap_eV": {"r²SCAN+rVV10": 1.97, "HSE06-D3(BJ)": 3.13}, "dipole_e_Å": 0.13}, {"state": "the saddle", "is": "a saddle", "energy_eV": -1.75, "lengths_Å": {"In63–F106": 2.11, "N108–H107": 1.03, "O100–H109": 1.26, "F106–H107": 1.82, "N108–H109": 1.25, "O100–In63": 2.36, "O100–Zn75": 2.13}, "angles_deg": {"H107–F106–In63": 115, "O100–In63–F106": 77, "F106–H107–N108": 138, "H109–N108–H107": 97, "N108–H109–O100": 168, "In63–O100–H109": 107, "Zn75–O100–H109": 109}, "imaginary_wavenumber_per_cm": 451, "bonded_neighbours_Å": {"In63": "O68 2.05, O82 2.09, O76 2.21, O100 2.36, O72 2.49, F106 2.11", "Zn75": "O68 1.95, O61 2.02, O80 2.03, O49 2.10, O100 2.13", "O100": "H101 0.98, Zn75 2.13, In63 2.36", "F106": "In63 2.11", "H107": "N108 1.03", "N108": "H111 1.01, H107 1.03, H110 1.03, H109 1.25", "H109": "N108 1.25"}, "bader_charges_e": {"In63": 2.01, "Zn75": 1.35, "O100": -1.28, "F106": -0.8, "H107": 0.48, "N108": -1.17, "H109": 0.58}, "gap_eV": {"r²SCAN+rVV10": 2.03, "HSE06-D3(BJ)": 3.19}, "dipole_e_Å": 0.02}, {"state": "the path's end", "is": "a minimum", "energy_eV": -1.86, "lengths_Å": {"In63–F106": 2.04, "N108–H107": 1.02, "O100–H109": 1.0, "F106–H107": 1.93, "N108–H109": 1.76, "O100–In63": 3.07, "O100–Zn75": 2.15}, "bonded_neighbours_Å": {"In63": "O68 2.02, O82 2.10, O76 2.19, O72 2.27, F106 2.04", "Zn75": "O68 1.92, O61 2.00, O80 2.02, O49 2.12, O100 2.15", "O100": "H101 0.98, H109 1.00, Zn75 2.15", "F106": "In63 2.04", "H107": "N108 1.02", "N108": "H111 1.01, H107 1.02, H110 1.02", "H109": "O100 1.00"}, "bader_charges_e": {"In63": 2.0, "Zn75": 1.36, "O100": -1.28, "F106": -0.78, "H107": 0.43, "N108": -1.18, "H109": 0.63}, "gap_eV": {"r²SCAN+rVV10": 2.18, "HSE06-D3(BJ)": 3.33}, "dipole_e_Å": -0.22}, {"state": "the surface after the step", "is": "a minimum", "lengths_Å": {"In63–F106": 1.99}, "stiff_vibrations_per_cm": [3787, 3809, 3858], "bonded_neighbours_Å": {"In63": "F106 1.99, O68 2.05, O82 2.11, O76 2.19, O72 2.21", "Zn75": "O68 1.88, O61 1.96, O80 1.99, O49 2.03", "F106": "In63 1.99"}, "bader_charges_e": {"In63": 2.01, "Zn75": 1.33, "F106": -0.77}, "gap_eV": {"r²SCAN+rVV10": 2.21, "HSE06-D3(BJ)": 3.34}, "band_edges_from_the_vacuum_eV": {"r²SCAN+rVV10": {"highest_filled": -6.55, "lowest_empty": -4.33}, "HSE06-D3(BJ)": {"highest_filled": -7.36, "lowest_empty": -4.02}}, "dipole_e_Å": -0.57, "other_bonds_since_the_reactants": "Ga58–O67 formed"}, {"state": "the first leaving gas", "is": "a molecule of H₂O", "lengths_Å": {"O100–H109": 0.96}, "stiff_vibrations_per_cm": [1642, 3808, 3912], "bonded_neighbours_Å": {"O100": "H101 0.96, H109 0.96", "H109": "O100 0.96"}, "bader_charges_e": {"O100": -1.14, "H109": 0.57}, "homo_lumo_gap_eV": {"r²SCAN+rVV10": 7.22, "HSE06-D3(BJ)": 7.97}}, {"state": "the second leaving gas", "is": "a molecule of NH₃", "lengths_Å": {"N108–H107": 1.01}, "stiff_vibrations_per_cm": [1670, 1671, 3471, 3593, 3593], "bonded_neighbours_Å": {"H107": "N108 1.01", "N108": "H110 1.01, H111 1.01, H107 1.01"}, "bader_charges_e": {"H107": 0.35, "N108": -1.05}, "homo_lumo_gap_eV": {"r²SCAN+rVV10": 6.23, "HSE06-D3(BJ)": 6.76}}]}, "structures": {"about": "Positions in Å of the reacting groups and the atoms that hold them, with the vacuum along +z. The minima and saddles are r²SCAN+rVV10's. The slab is periodic in its plane, so two bonded atoms may be printed a cell apart.", "the path's start": "O49 2.68 -0.62 13.34; O61 2.60 -2.12 15.70; In63 1.75 2.46 16.37; O68 1.71 1.39 14.62; O72 0.95 4.06 14.49; Zn75 1.54 -0.49 15.11; O76 3.67 3.53 16.15; O80 -0.36 -1.15 14.81; O82 0.67 4.06 17.18; O100 1.34 0.35 17.03; H101 0.48 0.10 17.42; F106 2.85 2.38 18.22; H107 3.63 0.91 18.46; N108 3.54 -0.13 18.35; H109 2.59 -0.15 17.82; H110 4.33 -0.58 17.86; H111 3.43 -0.55 19.27", "the saddle": "O49 2.68 -0.61 13.34; O61 2.59 -2.12 15.69; In63 1.73 2.53 16.33; O68 1.69 1.38 14.63; O72 0.96 4.05 14.52; Zn75 1.53 -0.50 15.09; O76 3.68 3.55 16.15; O80 -0.37 -1.14 14.81; O82 0.61 4.07 17.18; O100 1.32 0.32 17.05; H101 0.46 0.05 17.44; F106 2.72 2.43 18.19; H107 3.52 0.84 18.57; N108 3.36 -0.16 18.40; H109 2.30 -0.04 17.75; H110 4.17 -0.58 17.92; H111 3.23 -0.63 19.29", "the path's end": "O49 2.63 -0.59 13.35; O61 2.54 -2.12 15.70; In63 1.79 2.73 16.21; O68 1.60 1.34 14.75; O72 1.00 4.06 14.55; Zn75 1.47 -0.54 15.11; O76 3.78 3.65 16.20; O80 -0.44 -1.13 14.79; O82 0.65 4.20 17.18; O100 1.01 -0.08 17.17; H101 0.17 -0.37 17.58; F106 2.64 2.13 17.97; H107 3.40 0.43 18.46; N108 3.39 -0.59 18.42; H109 1.79 -0.36 17.72; H110 4.28 -0.89 18.02; H111 3.36 -0.94 19.37"}, "notes_on_the_results": {"doubts": ["At the path's start F106–H107 parted already. No saddle was located for that, and one may lie higher.", "By the surface after the step, Ga58–O67 formed too. The equation doesn't show that, and the energies include it.", "One of the potential's lowest adsorbed complexes reacted as DFT relaxed it, by this step or another, so there may be a way with no barrier."]}, "run_times": ["search for the step's paths with the learned potential PET-MAD and D3(BJ) (111 atoms): 4,874 s on 16 vCPUs (AMD EPYC).", "starts for a second search with the learned potential PET-MAD and D3(BJ) (111 atoms): 276 s on 8 vCPUs (Intel Xeon).", "searches for saddles and their ends with a learned potential, and not DFT (111 atoms): 287 s on one shared H100.", "single points on a second search's paths with the learned potential PET-MAD and D3(BJ) (111 atoms): 247 s on 4 vCPUs (AMD EPYC).", "r²SCAN+rVV10 relaxation, with the learned potential PET-MAD choosing the steps, 12 runs (104 to 111 atoms): 38 to 204 s each on 16 vCPUs (AMD EPYC, Intel Xeon).", "r²SCAN+rVV10 single point, with a search for lower electronic states, 15 runs (104 to 111 atoms): 50 to 214 s each on 16 vCPUs (AMD EPYC, Intel Xeon).", "r²SCAN+rVV10 relaxation of a molecule in the DFT code, with the learned potential PET-MAD choosing the steps, 5 runs (2 to 4 atoms): 11 to 54 s each on 8 vCPUs (AMD EPYC, Intel Xeon).", "r²SCAN+rVV10 single point of a molecule in the DFT code, with a search for lower electronic states, 5 runs (2 to 4 atoms): 17 to 31 s each on 8 vCPUs (AMD EPYC, Intel Xeon).", "r²SCAN+rVV10 search for saddles and their ends in the DFT code, with the learned potential PET-MAD choosing the steps (111 atoms): 1,108 s on 16 vCPUs (Intel Xeon).", "search for the lowest product with the learned potential PET-MAD and D3(BJ), 2 runs (107 to 111 atoms): 243 to 454 s each on 16 vCPUs (AMD EPYC, Intel Xeon).", "first guesses at the step's saddles with the learned potential PET-MAD and D3(BJ) (107 atoms): 446 s on 16 vCPUs (AMD EPYC).", "relaxations with a learned potential, and not DFT (104 atoms): 47 s on one shared H100.", "checks of the proposed structures with the learned potential PET-MAD and D3(BJ) (107 atoms): 36 s on 8 vCPUs (AMD EPYC).", "relaxations with the learned potential PET-MAD and D3(BJ) (104 atoms): 180 s on 8 vCPUs (AMD EPYC).", "rev-vdW-DF2 single point, with a search for lower electronic states, 3 runs (104 to 111 atoms): 33 to 64 s each on 16 vCPUs (AMD EPYC).", "RPBE single point, with a search for lower electronic states, 3 runs (104 to 111 atoms): 26 to 43 s each on 16 vCPUs (AMD EPYC).", "HSE06-D3(BJ) single point, with a search for lower electronic states, 3 runs (104 to 111 atoms): 13 to 18 s each on one H200.", "ωB97M-V single point, with a search for lower electronic states, 3 runs (104 to 111 atoms): 22 to 29 s each on one H200.", "rev-vdW-DF2 single point of a molecule in the DFT code, with a search for lower electronic states, 4 runs (2 to 4 atoms): 9 to 22 s each on 8 vCPUs (AMD EPYC).", "RPBE single point of a molecule in the DFT code, with a search for lower electronic states, 4 runs (2 to 4 atoms): 6 to 14 s each on 8 vCPUs (AMD EPYC, Intel Xeon).", "HSE06-D3(BJ) single point of a molecule in the DFT code, with a search for lower electronic states, 4 runs (2 to 4 atoms): 12 to 19 s each on 8 vCPUs (AMD EPYC, Intel Xeon).", "ωB97M-V single point of a molecule in the DFT code, with a search for lower electronic states, 4 runs (2 to 4 atoms): 30 to 59 s each on 8 vCPUs (AMD EPYC).", "rev-vdW-DF2 single points on 4 structures in the DFT code, with a search for lower electronic states (111 atoms): 239 s on 16 vCPUs (AMD EPYC).", "RPBE single points on 4 structures in the DFT code, with a search for lower electronic states (111 atoms): 155 s on 16 vCPUs (Intel Xeon).", "HSE06-D3(BJ) single points on 4 structures in the DFT code, with a search for lower electronic states (111 atoms): 51 s on one H200.", "ωB97M-V single points on 4 structures in the DFT code, with a search for lower electronic states (111 atoms): 109 s on one H200.", "r²SCAN+rVV10 force constants by finite differences in the DFT code, 6 runs (104 to 111 atoms): 759 to 1,447 s each on 16 vCPUs (AMD EPYC).", "r²SCAN+rVV10 force constants by finite differences in the DFT code, 4 runs (2 to 4 atoms): 25 to 96 s each on 8 vCPUs (AMD EPYC, Intel Xeon)."]}